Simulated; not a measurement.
{"formula": "RuOF2", "space_group": "Pca2_1", "property": "magnetocrystalline anisotropy and orbital moments", "method": {"name": "r²SCAN with spin–orbit coupling, in the projected form, by second variation, and then self-consistently, without the spins' canting", "program": "dft", "known_error": "Our tests hardly cover such a crystal, and so don't give its error. r²SCAN has no unique form for spins that can tilt. On 60 random magnets with small cells, in the DFT code but with older PAW data and coarser k-meshes, the spin–orbit part in its multicollinear form, which we trust less, differed from the projected form's by a median of 21%, and had the other sign for 6."}, "notes": ["These values belong to the calculated collinear order, which may well not be the real one, and another order would have others.", "In the calculated order, spins are opposed in half of the Ru–Ru pairs at 3.40 Å and in all at 3.42 Å. The real crystal's pattern can be another.", "With 4d and 5d ions we have set three insulators against measurements, whose sizes are uncertain by a factor of two or three. For SrRu₂O₆ and NaOsO₃ r²SCAN gave the measured easy axis, but a smaller size, by up to about five times, or fifteen with canting left out. For (NH₄)₂ReF₆, with rubidium standing in for its ammonium, it gave about twice the size that a powder's susceptibility suggests, and the other sign.", "The anisotropy is for 0 K, and includes the dipolar energy. We haven't tested the orbital moments against measurements.", "An element's sites are numbered as they come in the structure.", "The remaining notes are on the crystal's structure and ground state.", "Without a U, the gap in r²SCAN+rVV10 of a compound with moments on an open d shell can be several times too narrow.", "r²SCAN+rVV10 can choose the wrong magnetic order, or give one to a crystal that really has none."], "caution": "Some of these results are doubtful; see the notes after them.", "structure": {"cell": {"a": 4.938, "b": 7.388, "c": 4.926}, "sites": [["Ru", "4a", 0.0093, 0.1585, 0], ["O", "4a", 0.1549, 0.0672, 0.3519], ["F", "4a", 0.1409, 0.3797, 0.1014], ["F", "4a", 0.157, 0.7457, 0.1562]], "relaxed_in": "r²SCAN+rVV10", "starting_structure": "a calculated one from the Open Quantum Materials Database"}, "values": {"anisotropy_constant_MJ_per_m3": 1.56, "anisotropy_energy_meV_per_magnetic_atom": 0.44, "easy_axis": "c", "hard_axis": "b", "direction_is_clear_of_the_known_error": null, "orbital_moments_μB": {"spins along c": {"Ru": 0.023, "F1": 0.009}, "spins along a": {"Ru": 0.028, "F1": 0.007}}}, "ground_state": {"method": "r²SCAN+rVV10", "program": "dft", "energy_above_hull_meV_per_atom": 51, "magnetic_order": "antiferromagnetic"}, "notes_on_the_results": {"notes": ["These values may be far off, even in sign, since it is an insulator whose Ru has 3 of one spin's d orbitals, and 1 of the other's, over 80% full. If its 4d or 5d ion has four d electrons, as its orbitals' occupations suggest, spin–orbit coupling may really cancel the moment.", "Spin–orbit coupling is added to the collinear state by second variation, and then self-consistently. In r²SCAN the spin moments within atomic spheres are Ru ±0.92, F1 ±0.18 μB. Without spin–orbit coupling, and on a rough k-mesh, the gap is about 0.7 eV. With the coupling, the narrowest in the self-consistent runs is 0.62 eV.", "The easiest direction comes out as c. Spins along a cost 0.44 meV per magnetic atom more, and along b, the hardest, 2.29. The barrier between the first two is K = 1.56 MJ/m³, to within about 0.01 from the k-points and their smearing.", "In meV per magnetic atom, the energy along a less that along c is made of +0.44 from spin–orbit coupling in second variation, −0.01 from making it self-consistent and +0.01 from the dipolar fields between the atoms (without a sample's shape). Half the change in each element's spin–orbit energy is Ru +0.45, O +0.01, F +0.00. That splits what two elements cause together equally between them, and would add up to the first part if second order were exact.", "Orbital moments are means over a site's atoms, projected on orthogonalised (Löwdin) atomic orbitals, in second variation, and positive where parallel to the atom's spin.", "The dipolar part is summed over the spin density of the run without spin–orbit coupling. It leaves out each atom's field on itself, taking an atom to be all the points that lie nearest to it.", "In its projected form, r²SCAN sees the spin density only along the direction that is being tested, so a tilt of the spins away from that direction has no exchange field. Symmetry lets the spins cant when they lie along some of these directions. The projected form leaves out the energy of that canting, which can exceed the whole anisotropy, and reverse its sign. Second variation in the multicollinear form, which includes canting but can also give an ion a false anisotropy, above all one of spin ½, would make the whole energy along a less that along c +0.73 meV per magnetic atom, in place of +0.44.", "The finest k-mesh has 768 points, with a smearing of 0.05 eV. The directions are compared by their free energies at that smearing. The PAW data and the cutoff, of 627 eV, are the defaults of the DFT code.", "The remaining notes are on the crystal's structure and ground state.", "Another structure of this formula, one from OQMD in space group Immm, lies 20 meV per atom below the crystal.", "The ground state leaves out spin–orbit coupling, which is strong on Ru, and can change or remove the moments, and with them the order and any gap."]}, "run_times": {"this_property": ["r²SCAN single point (16 atoms, 96 k-points, spin-polarised): 13 s on 16 vCPUs (Intel Xeon).", "NumPy and SciPy, dipolar sum over the spin density: 5 s on 16 vCPUs (Intel Xeon).", "r²SCAN single point with force-theorem magnetic anisotropy, continued from the converged state (16 atoms, 96 k-points, 768-point k-mesh for the non-self-consistent bands, spin-polarised): 1.7 min on 16 vCPUs (Intel Xeon).", "r²SCAN+SOC single point, 3 runs (16 atoms, 768 k-points, non-collinear): 2.6 to 2.9 min each on 16 vCPUs (Intel Xeon), summing to 8.2 min.", "r²SCAN single point with force-theorem magnetic anisotropy (16 atoms, 96 k-points, 768-point k-mesh for the non-self-consistent bands, spin-polarised): 2.2 min on 16 vCPUs (Intel Xeon).", "Together these used 3.3 vCPU-hours."]}}